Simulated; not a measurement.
{"material": "amorphous SiO₂/largely crystalline HfO₂ with an oxide layer of P, at 10.9×10¹⁴ cations/cm²", "family": "thinner and thicker dipole layers between amorphous silica and largely crystalline hafnia", "design": {"dopant": "P", "codopant": null, "share": 50, "cations": 12}, "added_cations_1e14_per_cm2": {"P": 10.88}, "method": "Learned potentials made this structure. NEP89 quenched the two films, and PET-MAD relaxed them, and then, with every mass set to 25 u, melted the middle of the stack at 5000 K, held it at 3200 K for 4.5 ps, cooled it to 1400 K in 9 ps and then to 100 K, and relaxed it. r²SCAN at 500 eV (PAW, Γ point, dipole correction) then relaxed it for up to 12 steps, towards 0.12 eV/Å. Atoms tagged 0 stayed where the potentials put them, and those tagged 2 moved as one body. The undoped stacks' and crystalline oxides' values were calculated beforehand in the DFT code, with the same PAW files. A threshold shift is the vacuum step of a blank, which is the same stack with a layer of HfO₂, less this stack's. In trials with P alone, at eight cations a cell, no chain of bonds joined the silica to the hafnia in 3 of 16 cells. The shift of such a cell is that of two separate faces with the oxide between them, and not of a bonded gate stack. The blank's layer has as many cations as this one. What HSE06 adds to the blank is taken from a blank with eight. No cell was tested for whether bonds still join the silica to the hafnia.", "check_against_measurements": "At this dose the method failed its check. With La, Al and Y, mean shifts from the blank were 0.37 V off, where predicting no shift gives 0.29, though the three came out in the measured order. From the stack with no layer, which wasn't the check's zero, they were 0.20 V off. The measured values were interpolated or scaled from other doses, and the other elements and quantities are unchecked at this one. No measured shift was compared for P.", "limits": "There is no silicon channel, gate metal or fixed charge, and the layer was put at the interface by hand. The potentials have no explicit long-range electrostatics. PET-MAD's energies favour large dipoles more than r²SCAN's do, so it probably exaggerates differences between layers. The slab's free faces can set its gap. The melt's height is fixed by an assumed volume for each oxide, which the added thickness mostly repeats.", "note": "This is one small glass. Its step scatters from glass to glass by 0.6 to 1.2 V, depending on the layer, so only the mean of many is a prediction. A state's shares are as the DFT code divides it among the atoms, and another division would give other shares.", "zero_of_the_shifts": "The blank only adds HfO₂ to HfO₂, which should shift nothing, yet its vacuum step lies 0.41 ± 0.05 V from that of the stack with no layer, for an unknown cause. So the zero of these shifts is unsure by about that much, and those from the blank were mostly more negative than the measured ones.", "threshold_shift_of_all_cells_V": {"mean": -1.039, "standard_error": 0.156, "cells": 119, "mean_from_the_stack_with_no_layer": -0.634}, "r2SCAN": {"vacuum_step_hafnia_less_silica_eV": 0.408, "slab_gap_eV": 3.794, "highest_filled_state_shares": {"Si": 0.0, "O": 0.95, "Hf": 0.05, "P": 0.0}, "lowest_empty_state_shares": {"Si": 0.25, "O": 0.73, "Hf": 0.0, "P": 0.01}, "threshold_shift_V": -2.636, "largest_force_left_eV_per_angstrom": 0.411, "dopants": {"P": {"effective_coordination_number": 3.85, "oxygen_bond_angstrom": 1.534, "share_of_its_oxygens_on_Si": 0.18, "share_of_its_oxygens_on_Hf": 0.68}}, "Si_O_Si_bridges": 44, "oxygens_on_one_Si": 8, "O_O_bonds": 0}, "structure_from_the_learned_potentials": {"cell_angstrom": [10.5, 10.5, 33.0], "elements": "Si O O O O O O Si O Si O O Si O Si Si O O O O O O O Si O Si Si Si O Si O O Si O Si O O O Si Si O O O O O O Si Si O O O O O O Si Si O O O O O Si Si O O O O Si O Si O Si O Hf Hf O Hf Hf Hf O O Hf Hf O O Hf Hf O Hf O O O O O O O Hf O Hf Hf O O O Hf O O O O O O Hf O O Hf O O O Hf O O O Hf O O O Hf O Hf O O O O O O O Hf Hf O Hf Hf O O O O O O O P O P O O O O O P P O O O O P O O O O O P O O O P P O O O P O O P P O O O P O", "tags": "000101010101000101100110101010011100000101101001111000110010110010111110122221212221221211212122211112212211221111111222222112211121212112212111111111111111111111111111111111111111111111", "positions_angstrom": [[4.192, 7.309, 6.602], [10.113, 2.678, 7.278], [5.676, 0.878, 5.48], [2.927, 2.374, 13.751], [7.445, 2.252, 6.985], [10.206, 0.087, 17.685], [2.158, 2.069, 6.756], [5.246, 7.149, 12.285], [2.629, 6.923, 6.374], [1.564, 2.277, 12.864], [1.363, 6.406, 8.703], [2.412, 5.687, 10.969], [7.486, 5.762, 8.936], [6.693, 7.176, 8.823], [5.198, 10.013, 6.299], [8.666, 0.256, 10.103], [8.448, 8.192, 6.735], [7.616, 5.472, 10.525], [8.762, 7.718, 11.408], [10.499, 6.681, 6.335], [5.989, 3.708, 5.612], [3.756, 3.459, 10.53], [0.761, 7.68, 10.879], [3.377, 1.341, 7.552], [10.382, 8.989, 13.049], [1.363, 6.176, 7.075], [0.843, 9.956, 13.851], [5.959, 2.256, 6.362], [4.588, 8.261, 13.307], [1.162, 3.162, 7.438], [6.44, 9.789, 7.32], [9.014, 5.309, 12.691], [1.081, 6.208, 10.264], [9.988, 10.085, 10.787], [8.837, 1.728, 7.583], [5.156, 6.067, 6.242], [8.263, 9.516, 9.138], [6.666, 4.734, 7.982], [5.213, 7.354, 9.44], [9.998, 4.248, 11.971], [4.788, 8.552, 5.696], [6.956, 4.316, 14.672], [4.762, 5.774, 9.714], [4.737, 2.256, 7.462], [7.706, 0.733, 11.359], [1.644, 3.34, 8.994], [6.424, 5.077, 6.388], [7.865, 2.118, 12.17], [7.868, 1.973, 13.841], [2.332, 9.251, 13.628], [9.134, 2.915, 11.591], [8.926, 6.031, 8.253], [8.643, 1.626, 9.19], [3.774, 10.405, 6.968], [3.998, 1.677, 14.731], [8.062, 6.332, 11.872], [4.245, 7.67, 8.2], [7.83, 5.786, 5.888], [5.128, 8.036, 10.893], [1.404, 4.589, 6.752], [0.722, 3.665, 12.886], [10.096, 8.611, 11.496], [8.938, 6.659, 6.742], [8.978, 0.225, 6.97], [0.754, 0.984, 13.399], [2.813, 1.052, 9.049], [10.497, 5.053, 10.646], [2.57, 2.432, 9.983], [1.866, 1.9, 11.32], [3.881, 5.065, 10.851], [6.76, 6.845, 12.685], [8.029, 9.513, 7.528], [4.546, 1.582, 23.553], [9.516, 1.483, 27.093], [4.268, 9.316, 25.992], [0.769, 7.877, 27.517], [6.017, 1.481, 27.094], [3.954, 3.746, 20.506], [9.516, 6.732, 27.092], [6.385, 8.6, 18.726], [2.518, 8.199, 25.7], [7.766, 9.319, 25.996], [2.518, 6.729, 27.089], [3.925, 6.665, 23.306], [0.764, 5.436, 27.459], [0.767, 4.065, 25.991], [9.322, 3.861, 23.109], [7.762, 5.439, 27.466], [2.81, 0.672, 23.409], [0.963, 1.324, 23.796], [7.768, 2.631, 27.519], [3.751, 4.142, 16.768], [6.017, 2.951, 25.704], [3.896, 7.416, 20.405], [7.768, 7.88, 27.52], [4.266, 7.877, 27.518], [7.766, 4.069, 25.994], [2.581, 4.766, 21.448], [7.974, 8.49, 21.921], [6.407, 0.837, 23.592], [7.784, 9.612, 23.749], [2.517, 2.949, 25.699], [4.265, 2.628, 27.518], [5.278, 8.129, 16.967], [7.762, 0.19, 27.468], [9.505, 0.23, 25.509], [9.421, 8.704, 19.606], [6.842, 7.818, 15.772], [0.77, 2.627, 27.517], [2.513, 0.225, 25.507], [2.378, 5.216, 23.352], [7.559, 4.507, 23.826], [5.287, 4.164, 18.827], [9.488, 0.179, 19.658], [7.556, 0.403, 18.847], [6.186, 7.588, 22.505], [4.068, 9.51, 23.841], [0.768, 9.315, 25.991], [9.516, 8.204, 25.704], [6.012, 0.228, 25.508], [0.764, 0.186, 27.461], [4.267, 4.066, 25.991], [2.514, 5.475, 25.506], [0.301, 1.861, 19.626], [3.118, 2.644, 18.67], [6.017, 6.729, 27.093], [6.011, 5.478, 25.506], [5.742, 5.464, 23.247], [4.998, 2.011, 20.944], [1.073, 6.822, 23.676], [4.268, 0.186, 27.464], [0.545, 0.21, 21.344], [6.018, 8.202, 25.704], [5.333, 4.706, 21.514], [9.505, 5.479, 25.507], [10.081, 7.155, 18.674], [9.751, 0.512, 23.263], [9.517, 2.953, 25.704], [2.517, 1.48, 27.091], [4.215, 8.254, 22.277], [4.267, 5.435, 27.462], [9.624, 5.376, 19.488], [8.572, 10.392, 21.454], [0.731, 4.108, 23.884], [9.054, 7.061, 14.705], [1.447, 2.998, 16.698], [8.134, 1.846, 23.512], [0.805, 1.739, 21.065], [5.766, 10.214, 17.067], [4.886, 0.52, 20.882], [5.992, 10.331, 21.738], [0.698, 9.349, 23.854], [2.213, 2.135, 21.462], [3.576, 1.714, 16.295], [0.618, 10.019, 15.445], [0.832, 8.094, 22.913], [10.303, 9.501, 16.653], [8.064, 6.654, 20.919], [1.537, 7.13, 19.39], [4.198, 4.284, 23.911], [10.138, 2.335, 21.942], [4.524, 4.977, 17.837], [3.816, 8.615, 15.594], [8.192, 4.079, 21.209], [3.34, 5.582, 18.776], [9.917, 8.102, 22.284], [3.594, 10.379, 21.377], [3.031, 7.133, 19.205], [2.02, 8.382, 22.018], [0.487, 8.246, 17.151], [4.284, 0.125, 14.2], [8.364, 7.582, 15.874], [6.319, 10.118, 18.482], [8.86, 9.164, 16.146], [5.088, 0.116, 19.382], [4.526, 5.692, 12.242], [8.915, 5.364, 20.859], [5.241, 6.086, 17.135], [8.659, 6.926, 17.246], [3.756, 9.172, 14.211], [2.801, 2.818, 17.201], [3.514, 7.985, 18.055], [9.98, 5.424, 21.989], [6.506, 3.081, 12.364], [6.686, 3.072, 13.98], [5.454, 2.321, 14.562]]}, "structure_after_r2SCAN": {"cell_angstrom": [10.5, 10.5, 33.0], "elements": "Si O O O O O O Si O Si O O Si O Si Si O O O O O O O Si O Si Si Si O Si O O Si O Si O O O Si Si O O O O O O Si Si O O O O O O Si Si O O O O O Si Si O O O O Si O Si O Si O Hf Hf O Hf Hf Hf O O Hf Hf O O Hf Hf O Hf O O O O O O O Hf O Hf Hf O O O Hf O O O O O O Hf O O Hf O O O Hf O O O Hf O O O Hf O Hf O O O O O O O Hf Hf O Hf Hf O O O O O O O P O P O O O O O P P O O O O P O O O O O P O O O P P O O O P O O P P O O O P O", "tags": "000101010101000101100110101010011100000101101001111000110010110010111110122221212221221211212122211112212211221111111222222112211121212112212111111111111111111111111111111111111111111111", "positions_angstrom": [[4.192, 7.309, 6.602], [10.113, 2.678, 7.278], [5.676, 0.878, 5.48], [2.954, 2.31, 13.693], [7.445, 2.252, 6.985], [9.844, -0.171, 17.807], [2.158, 2.069, 6.756], [5.199, 7.148, 12.285], [2.629, 6.923, 6.374], [1.548, 2.214, 12.876], [1.363, 6.406, 8.703], [2.411, 5.665, 10.952], [7.486, 5.762, 8.936], [6.693, 7.176, 8.823], [5.198, 10.013, 6.299], [8.672, 0.252, 10.109], [8.448, 8.192, 6.735], [7.606, 5.481, 10.525], [8.765, 7.699, 11.41], [10.499, 6.681, 6.335], [5.989, 3.708, 5.612], [3.746, 3.439, 10.529], [0.759, 7.667, 10.878], [3.377, 1.341, 7.552], [10.371, 8.972, 13.052], [1.363, 6.176, 7.075], [0.745, 9.898, 13.99], [5.959, 2.256, 6.362], [4.439, 8.233, 13.258], [1.162, 3.162, 7.438], [6.44, 9.789, 7.32], [8.978, 5.258, 12.678], [1.075, 6.193, 10.269], [9.987, 10.067, 10.784], [8.837, 1.728, 7.583], [5.156, 6.067, 6.242], [8.263, 9.516, 9.138], [6.666, 4.734, 7.982], [5.213, 7.354, 9.44], [9.972, 4.211, 11.962], [4.788, 8.552, 5.696], [6.721, 4.334, 14.552], [4.754, 5.768, 9.698], [4.737, 2.256, 7.462], [7.698, 0.705, 11.356], [1.644, 3.34, 8.994], [6.424, 5.077, 6.388], [7.819, 2.104, 12.154], [7.843, 2.039, 13.826], [2.218, 9.137, 13.933], [9.081, 2.9, 11.557], [8.926, 6.031, 8.253], [8.643, 1.626, 9.19], [3.774, 10.405, 6.968], [3.946, 1.582, 14.742], [8.043, 6.33, 11.898], [4.245, 7.67, 8.2], [7.83, 5.786, 5.888], [5.1, 8.034, 10.884], [1.404, 4.589, 6.752], [0.678, 3.59, 12.879], [10.096, 8.596, 11.51], [8.938, 6.659, 6.742], [8.978, 0.225, 6.97], [0.793, 0.916, 13.473], [2.813, 1.052, 9.049], [10.497, 5.032, 10.652], [2.554, 2.42, 9.994], [1.83, 1.87, 11.313], [3.882, 5.049, 10.841], [6.721, 6.869, 12.662], [8.029, 9.513, 7.528], [3.891, 1.075, 23.769], [8.925, 0.942, 27.27], [3.678, 8.775, 26.169], [0.179, 7.336, 27.694], [5.426, 0.94, 27.271], [3.63, 3.384, 20.619], [8.925, 6.191, 27.269], [6.175, 8.218, 18.896], [1.927, 7.659, 25.877], [7.175, 8.778, 26.172], [1.927, 6.188, 27.266], [3.304, 6.14, 23.423], [0.173, 4.896, 27.636], [0.176, 3.525, 26.168], [8.758, 3.452, 23.16], [7.171, 4.898, 27.643], [2.142, 0.174, 23.623], [0.276, 0.818, 24.088], [7.178, 2.09, 27.696], [3.943, 3.955, 16.912], [5.427, 2.411, 25.881], [3.507, 7.199, 20.44], [7.178, 7.34, 27.697], [3.676, 7.336, 27.695], [7.175, 3.528, 26.171], [2.165, 4.229, 21.567], [7.37, 7.976, 22.235], [5.753, 0.381, 23.815], [7.204, 9.141, 23.964], [1.927, 2.408, 25.876], [3.674, 2.087, 27.695], [5.243, 7.71, 17.085], [7.172, -0.351, 27.645], [8.914, -0.311, 25.686], [9.394, 8.198, 19.494], [6.707, 7.45, 15.758], [0.179, 2.087, 27.694], [1.922, -0.316, 25.684], [1.817, 4.671, 23.495], [7.003, 4.038, 23.948], [5.343, 3.56, 19.03], [9.126, -0.394, 19.83], [7.214, 0.053, 19.05], [5.562, 7.085, 22.757], [3.442, 9.0, 23.994], [0.177, 8.775, 26.168], [8.925, 7.663, 25.881], [5.422, -0.312, 25.685], [0.173, -0.354, 27.638], [3.676, 3.526, 26.168], [1.923, 4.934, 25.684], [-0.074, 1.317, 19.882], [2.868, 2.465, 18.643], [5.427, 6.188, 27.27], [5.42, 4.937, 25.683], [5.172, 5.016, 23.477], [4.384, 1.529, 21.101], [0.538, 6.308, 23.875], [3.677, -0.355, 27.64], [-0.04, -0.32, 21.634], [5.428, 7.661, 25.882], [4.937, 4.29, 21.688], [8.914, 4.938, 25.684], [9.995, 6.687, 18.518], [9.118, 0.008, 23.507], [8.926, 2.412, 25.881], [1.927, 0.939, 27.268], [3.594, 7.76, 22.449], [3.676, 4.894, 27.639], [9.157, 5.195, 19.572], [8.009, 9.699, 21.483], [0.131, 3.609, 24.017], [8.899, 7.061, 14.493], [1.514, 3.27, 16.565], [7.504, 1.334, 23.666], [0.252, 1.205, 21.365], [5.496, 9.819, 17.265], [4.347, 0.033, 21.059], [5.434, 9.899, 21.972], [0.26, 8.848, 24.019], [1.62, 1.568, 21.888], [3.431, 1.629, 16.269], [0.26, 9.992, 15.516], [0.282, 7.568, 23.098], [10.052, 9.309, 16.737], [7.532, 6.263, 21.11], [1.416, 6.414, 19.17], [3.631, 3.782, 24.076], [9.521, 1.811, 22.125], [4.75, 4.557, 18.119], [3.886, 8.348, 15.637], [7.778, 3.716, 21.215], [3.534, 5.135, 19.084], [9.332, 7.626, 22.572], [3.052, 9.86, 21.468], [2.908, 6.637, 19.193], [1.416, 7.786, 22.104], [0.348, 8.085, 17.122], [4.21, -0.003, 14.31], [8.248, 7.336, 15.761], [5.999, 9.744, 18.701], [8.624, 8.878, 16.228], [4.721, -0.364, 19.575], [4.512, 5.675, 12.23], [8.462, 5.047, 20.941], [5.541, 5.713, 17.586], [8.665, 6.495, 16.986], [3.698, 9.04, 14.337], [2.756, 2.806, 17.179], [3.411, 7.351, 17.958], [9.527, 5.03, 22.076], [6.402, 2.981, 12.311], [6.571, 3.034, 13.932], [5.43, 2.175, 14.553]]}, "run_times": ["melt and quench of 2 cells with the learned potential PET-MAD, 64 runs (186 atoms): 3,452 to 8,199 s each on 4 vCPUs (AMD EPYC, Intel Xeon).", "r²SCAN relaxation, 126 runs (186 atoms): 158 to 898 s each on 16 vCPUs (AMD EPYC, Intel Xeon).", "HSE06 single point, 4 runs (186 atoms): 742 to 1,096 s each on 16 vCPUs (AMD EPYC)."]}